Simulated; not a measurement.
{"formula": "InSb", "space_group": "F-43m", "property": "an insulator's quasiparticle gap, as photoemission measures it", "method": {"name": "a repeat of G₀W₀, starting from the crystal as relaxed in r²SCAN+rVV10", "program": "VASP 6.6.1", "settings": {"start": "r²SCAN"}, "as_run": ["G₀W₀ was repeated only on a coarser k-mesh and with the smaller bases, with no estimate of the repeat's own error. The corrections for finer meshes and for the largest basis are our DFT code's in both results, and are unchecked."], "by_quantity": ["band gap, least direct gap: G₀W₀ from r²SCAN"], "the_first_calculation_in_general": "One step of many-body perturbation theory corrects a starting functional's band edges for screened exchange and correlation. Excitons, phonons and spin–orbit coupling, which usually lower absorption edges, are left out. Started from r²SCAN it averaged 0.1 eV above 24 simple solids' measured gaps, and started from HSE06 0.3, scattering by 0.2. From r²SCAN, shallow filled d levels left gaps too narrow, by 1.4 eV in CuCl and 0.5 in ZnO, probably partly because our basis is incomplete. Our DFT code calculates the quasiparticle levels. Our own scripts extrapolate them in plane waves and k-points, interpolate the corrections onto the crystal's denser bands, and for heavy atoms may estimate spin–orbit coupling from its effect in r²SCAN."}, "notes": ["VASP repeated G₀W₀ from r²SCAN on the ground state's structure, with its own PAW files, on 64 k-points. VASP also repeated the runs that extrapolate the basis, up to a cutoff of 400 eV in the screening, on a coarse mesh. The corrections for finer meshes and higher cutoffs are our DFT code's."], "caution": "Some of these results are doubtful; see the notes after them.", "structure": {"cell": {"a": 6.522}, "sites": [["In", "4a", 0, 0, 0], ["Sb", "4c", 0.25, 0.25, 0.25]], "relaxed_in": "r²SCAN+rVV10", "starting_structure": "a measured one from the Crystallography Open Database"}, "values": {"band_gap_by_G₀W₀_from_r²SCAN_in_eV": 0.32, "least_direct_gap_by_G₀W₀_from_r²SCAN_in_eV": 0.32, "excess_of_the_least_direct_gap_over_the_band_gap_by_G₀W₀_from_r²SCAN_in_eV": 0}, "notes_on_the_results": {"notes": ["Band gap by G₀W₀: 0.32 eV with VASP's runs in place of those of our DFT code, against 0.25 from our DFT code alone.", "G₀W₀ was repeated only on a coarser k-mesh and with the smaller bases, with no estimate of the repeat's own error. The corrections for finer meshes and for the largest basis are our DFT code's in both results, and are unchecked."]}, "run_times": {"this_calculation": ["VASP, G₀W₀@r²SCAN quasiparticle energies with their ground state, 4 runs (2 atoms): from 52 s (3×3×3 k-mesh, 176 bands, 100 eV screening cutoff) to 25 min (3×3×3 k-mesh, 1,280 bands, 400 eV screening cutoff) on 16 vCPUs (AMD EPYC), summing to 30 min."]}}